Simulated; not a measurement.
{"formula": "TbBi2O4Br", "space_group": "P4/mmm", "property": "point defect", "of": {"defect": "interstitial H"}, "method": {"name": "HSE06 supercell at one k-point, with the atoms held where r²SCAN left them after a search in PBEsol, and corrected for its size", "program": "VASP 6.6.1, with our DFT code for the band gap and the permittivities, and pydefect 0.10.1 for the correction", "known_error": "Hydrogen's levels were 0.09 eV from measured ones on average in eight semiconductors."}, "notes": ["Charges from +1 to −1 were calculated, in a supercell of 64 atoms whose images lie 11.0 Å apart. There, at one mean-value k-point, away from Γ, VASP relaxed nine defect structures with PBEsol, and then, with r²SCAN, the best at each charge that the defect held. A relaxation stops, often at its first step in the second functional, once it is predicted to gain under 4 meV more in the first or 8 meV in the second, and that gain is counted. One that runs out of steps may have up to 50 meV left. The size correction (after Kumagai and Oba) uses a static permittivity of 16 to 28 by axis.", "Only its likeliest places were calculated, so a lower one may have been missed. Only the nearest neighbours are listed, so longer bonds may be left out.", "A shallow level's depth isn't the hybrid's own, since the model takes its mass and permittivity from the study in r²SCAN.", "The remaining notes are on the crystal's structure and ground state.", "Tb is calculated as trivalent, with its 4f electrons held in the core, so their moment and levels are left out. Its PAW file is pslibrary's, regenerated with an added f projector that was set by agreement with VASP.", "Tb's filled 4f level can really lie above the anions' bands, and narrow the gap greatly.", "The gap in r²SCAN is typically 20 to 30% too narrow, by our tests.", "With spin–orbit coupling a gap in r²SCAN is usually too narrow, so it needn't be nearer the real one than the gap without.", "The ground state's values with spin–orbit coupling are our DFT code's without it, plus the changes that VASP finds in r²SCAN, since our DFT code can't add it with our PAW files that hold 4f electrons in the core."], "caution": "Some of these results are doubtful; see the notes after them.", "structure": {"cell": {"a": 3.886, "c": 9.265}, "sites": [["Tb", "1a", 0, 0, 0], ["Bi", "2h", 0.5, 0.5, 0.2683], ["O", "4i", 0, 0.5, 0.1497], ["Br", "1b", 0, 0, 0.5]], "relaxed_in": "r²SCAN", "starting_structure": "a measured one from the Crystallography Open Database"}, "values": {"host_band_gap_eV": 2.27, "stable_charges": [1, 0], "transition_levels": [{"charges": "+1/0", "above_valence_band_eV": 2.27, "below_conduction_band_eV": 0.0, "kind": "shallow donor"}]}, "ground_state": {"method": "r²SCAN", "program": "our DFT code", "energy_above_hull_meV_per_atom": 0, "magnetic_order_without_4f_moments": "none"}, "notes_on_the_results": {"notes": ["VASP then ran HSE06 on three of the defect's structures and on the perfect cell, with the atoms held. Those are the states that were stable in r²SCAN or might become so, and the hybrid hasn't tested any other charge. The valence-band top is the perfect cell's highest level, moved by r²SCAN's step from its k-point to the true top, and the gap of 2.3 eV is HSE06's by our DFT code. These values leave out spin–orbit coupling, which narrows the ground state's gap by 0.18 eV. The 4f electrons of Tb are held in the core, so any band edge, level or trapping that they would bring is left out.", "As the Fermi level rises through the gap, the defect's charge goes from +1 to 0. (+1/0) is shallow: no deeper state of its electron was found, and a hydrogen-like model with a calculated band mass of 0.27 free-electron masses binds it by under 0.01 eV. No negative state was found to be stable in the gap (though the crossing (+1/−1) lies only 0.36 eV inside the conduction band).", "Counting from the valence-band top, the study from r²SCAN's energies, in the same gap, has (+1/0) shallow, under 0.01 eV from the conduction-band bottom by a hydrogen-like model.", "At a charge of +1, it has 1 O at 0.99 Å.", "In HSE06 some of the charge is in a band at a charge of 0, so that state is left out.", "These further numbers aren't settled. A state at a charge of 0 isn't counted, since some of the charge is in a band. If it is counted, then by HSE06's own states, at +1, 0 and −1, (+1/0) lies 0.57 eV inside the conduction band. The energy of so spread an electron depends on the cell. At its one k-point, the perfect crystal's lowest empty level lies 0.74 eV above the conduction-band bottom, and the electron gains up to 0.12 eV by exchange with itself.", "The remaining notes are on the crystal's structure and ground state.", "The ground state's band edges weren't searched for again with spin–orbit coupling, so its gap with that may be too wide."]}, "run_times": {"this_property": ["Our DFT code, r²SCAN single point, 2 runs (8 atoms): 11 s (72 k-points) and 13 s (256 k-points) on 4 vCPUs (Intel Xeon).", "Our DFT code, HSE06 single point with band energies (8 atoms, 72 k-points, bands at 2 k-points): 33 s on 16 vCPUs (Intel Xeon).", "Our DFT code, r²SCAN single point with band energies (8 atoms, 128 k-points, bands at 4 k-points): 14 s on 4 vCPUs (Intel Xeon).", "Our DFT code, r²SCAN DFPT Γ-point phonons, permittivity and Born charges with their ground state (8 atoms, 100 k-points, 400-point k-mesh for the field's response in a reduced basis, 1,176-point k-mesh for the sum of the electric susceptibility): 80 s on 16 vCPUs (AMD EPYC).", "pydefect, finite-size charge corrections, 11 runs: 1 to 3 s each on 4 vCPUs (AMD EPYC), summing to 19 s.", "Its runs, timed or not, include those on the perfect crystal, and the semilocal search for the defect's structures."]}}